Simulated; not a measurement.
{"formula": "TlMgTiCl6", "space_group": "Cc", "property": "relaxed structure and formation energy", "method": {"name": "r²SCAN+U+rVV10 (U = 1.4 eV on Ti)", "program": "our DFT code", "known_error": "On oxides and halides with a U in our tests, it missed measured formation enthalpies by 0.03 eV per atom and volumes by 2% on average. Its competing phases and elements may have used any of our builds. Put on one zero, their energies agreed within 0.13 meV per atom in nine of ten, but about one magnetic run in fifty ended in another state."}, "notes": ["A learned potential took the relaxation's first steps, and DFT finished it. No distortion of lower symmetry was looked for, except any that an order of spins or orbitals brings, so the crystal may be unstable against one.", "The values with spin–orbit coupling rest on a further run, with no atom moved and the spins started along c. All the others leave it out. In our tests on six compounds, our DFT code and VASP differed by 0.01 eV per atom on average in the coupling's effect on the formation energy.", "The hull is built from a list of measured and predicted phases of these elements, in the same method. Most of those were relaxed by a learned potential and then loosely by DFT, which in a few left the potential's cell as it was.", "The energies of the metals with a U, and of O₂, F₂ and Cl₂, each have a shift that is fitted to measured formation enthalpies.", "A label such as Cl1 counts that element's sites, in the structure's order.", "The crystal's structure is within 0.1 Å of space group P-31c.", "The formation energy is relative to hcp Tl, hcp Mg, Ti's fitted energy and Cl₂'s fitted energy.", "Our list of phases has no other structure of this formula, so none was compared.", "In our tests on five chlorides and bromides, the gap in r²SCAN with a U was up to 1.5 eV too narrow.", "r²SCAN+U+rVV10 can choose the wrong magnetic order, or give one to a crystal that really has none.", "A U can give moments to a compound with one d electron that really has none, as it does the metal SrVO₃, and VO₂, whose ions really pair.", "With a U, an order of the d orbitals can distort a crystal far more than it really does."], "caution": "Some of these results are doubtful; see the notes after them.", "values": {"formation_energy_eV_per_atom": -1.816, "energy_above_hull_meV_per_atom": 22, "band_gap_eV": 1.71, "gap_is_direct": true, "least_direct_gap_eV": 1.71, "density_g_per_cm3": 3.3, "volume_Å3_per_atom": 27.36, "magnetic_order": "ferromagnetic", "kind_of_order_is_decided_in_this_method": false, "net_moment_μB_per_formula_unit": 1.0, "formation_energy_with_spin_orbit_eV_per_atom": -1.794, "band_gap_with_spin_orbit_eV": 1.7, "dimensions_of_bonding": 3, "is_polar": false, "nearest_neighbours_Å": {"Ti–Cl": 2.43, "Mg–Cl": 2.48, "Tl–Cl": 3.13}, "neighbours": {"Tl": "6 Cl at 3.13 to 3.16 Å [TlCl₆ octahedron, angles 82 to 98°]", "Mg": "6 Cl (2 at 2.48 and 4 at 2.50 Å) [MgCl₆ octahedron, angles 80 to 99°]", "Ti": "6 Cl at 2.43 to 2.46 Å [TiCl₆ octahedron, angles 83 to 97°]", "Cl1, Cl2, Cl3, Cl4, Cl5 and Cl6": "1 Ti at 2.43 to 2.46 Å, 1 Mg at 2.48 to 2.50 Å and 1 Tl at 3.13 to 3.16 Å"}, "shortest_distances_of_other_pairs_Å": {"Mg–Ti": 3.7}, "lowest_mixture_of_other_formulas": [{"formula": "Tl3Ti2Cl9", "space_group": "Cmc2_1", "share_of_atoms": 0.518, "formation_energy_eV_per_atom": -1.616, "structure_is_by_analogy": true}, {"formula": "MgCl2", "space_group": "R-3m", "share_of_atoms": 0.333, "formation_energy_eV_per_atom": -2.155, "structure_is_from": "the Materials Project"}, {"formula": "TiCl3", "space_group": "P-1", "share_of_atoms": 0.148, "formation_energy_eV_per_atom": -1.898, "structure_is_from": "the Materials Project"}], "energy_above_that_mixture_meV_per_atom": 22}, "structure": {"cell": {"a": 6.427, "b": 11.132, "c": 13.768, "beta": 90.06}, "sites": [["Tl", "4a", 0, 0.0003, 0], ["Mg", "4a", 0.0058, 0.3348, 0.75], ["Ti", "4a", 0.0021, 0.3328, 0.25], ["Cl", "4a", 0.1266, 0.4973, 0.1463], ["Cl", "4a", 0.1844, 0.1873, 0.1491], ["Cl", "4a", 0.1941, 0.1845, 0.6484], ["Cl", "4a", 0.3124, 0.3143, 0.3512], ["Cl", "4a", 0.3183, 0.3115, 0.8538], ["Cl", "4a", 0.3745, 0.0047, 0.8513]], "relaxed_in": "r²SCAN+U+rVV10 (U = 1.4 eV on Ti)", "before_relaxation": {"source": "a calculated one from the Alexandria database", "space_group": "P-31c", "cell": {"a": 6.503, "c": 14.201}, "sites": [["Tl", "2b", 0, 0, 0], ["Mg", "2c", "1/3", "2/3", 0.25], ["Ti", "2d", "2/3", "1/3", 0.25], ["Cl", "12i", 0.009, 0.3806, 0.6509]]}}, "notes_on_the_results": {"notes": ["The lowest orders that were compared lie within 1 meV per magnetic atom of each other, so in this method the crystal would order only below about 10 K, if at all, unless other pairs of spins couple more strongly.", "The crystal's relaxation began in space group P-31c with 18 atoms in the primitive cell, and didn't keep that symmetry.", "Through its 6 Cl, Tl shares corners with 6 Mg and 6 Ti. Through its 6 Cl, Mg shares edges with 3 Ti, and corners with 6 Tl. Through its 6 Cl, Ti shares edges with 3 Mg, and corners with 6 Tl.", "The magnetic order is undecided, since the lowest states are too close to rank with confidence.", "The gap depends on the order: in r²SCAN+U+rVV10 and on the same k-points, another state, with opposed spins and no net moment, has a gap that is 0.07 eV wider.", "Occupations of the d shells' natural orbitals, out of 1 for each spin, with U = 1.4 eV on Ti: Ti, majority 0.99, 0.26, 0.24, 0.10 × 2 and minority 0.23, 0.22, 0.09 × 2, 0.06.", "The electrons with a U may settle in several states, and this is the lowest that a search found in this cell. The orbitals with a U have less symmetry than the starting structure, and the atoms were free to follow.", "The band gap is direct, at the zone-boundary point k = (0, 1, 0). Both edges of the gap belong to the majority spin. Here k is in the reciprocal axes of the conventional cell."]}, "run_times": {"relaxation_and_ground_state": ["The learned potential PET-MAD, first guess at the structure, which DFT may not use (18 atoms): 16 s on 4 vCPUs (AMD EPYC).", "Our DFT code, r²SCAN+U+rVV10 single point, 5 runs (18 atoms): from 21 s to 65 s (both of those: 32 k-points, spin-polarised) on 4 vCPUs, summing to 2.6 min.", "Our DFT code, r²SCAN+U+rVV10 single point, 16 runs (spin-polarised): from 7 s (18 atoms, 24 k-points, light settings) to 71 s (72 atoms, 6 k-points, light settings) on 16 vCPUs, summing to 7.7 min.", "Our DFT code, r²SCAN+U+rVV10 search for the lowest filling of the orbitals, 3 runs (18 atoms, 9 k-points, spin-polarised, light settings): 64 s to 6.8 min each on 4 vCPUs, summing to 13 min.", "Our DFT code, r²SCAN+U+rVV10 relaxation, 5 runs (18 atoms, spin-polarised): from 19 s (24 k-points, 3 steps) to 98 s (24 k-points, 8 steps) on 16 vCPUs, summing to 4.4 min.", "Our DFT code, r²SCAN+U+rVV10 single point with band energies, 3 runs (18 atoms, spin-polarised): from 22 s (108 k-points, bands at 20 k-points) to 59 s (108 k-points, bands at 49 k-points) on 16 vCPUs, summing to 1.7 min.", "Our DFT code, r²SCAN+U+rVV10+SOC single point with band energies (18 atoms, 18 k-points, bands at 12 k-points): 62 s on 16 vCPUs (Intel Xeon).", "Together these used 5.0 vCPU-hours."]}}